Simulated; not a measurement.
{"material": "amorphous SiO₂/largely crystalline HfO₂ with an oxide layer of Na", "family": "dipole layers between amorphous silica and largely crystalline hafnia", "design": {"dopant": "Na", "codopant": null, "share": 50}, "added_cations_1e14_per_cm2": {"Na": 7.26}, "method": "Learned potentials made this structure. NEP89 quenched the two films, and PET-MAD relaxed them, and then, with every mass set to 25 u, melted the middle of the stack at 5000 K, held it at 3200 K for 4.5 ps, cooled it to 1400 K in 9 ps and then to 100 K, and relaxed it. r²SCAN at 500 eV (PAW, Γ point, dipole correction) then relaxed it for up to 12 steps, towards 0.12 eV/Å. Atoms tagged 0 stayed where the potentials put them, and those tagged 2 moved as one body. The undoped stacks' and crystalline oxides' values were calculated beforehand in the DFT code, with the same PAW files. A threshold shift is the vacuum step of a blank, which is the same stack with a layer of HfO₂, less this stack's.", "check_against_measurements": "This method missed its check: for six elements, differences between mean shifts were 0.32 V off, where 0.25 was allowed and predicting no change gives 0.44. That supports a large change's direction, and not its size. The other quantities are unchecked. No measured shift was compared for Na.", "limits": "There is no silicon channel, gate metal or fixed charge, and the layer was put at the interface by hand. The potentials have no explicit long-range electrostatics. PET-MAD's energies favour large dipoles more than r²SCAN's do, so it probably exaggerates differences between layers. The slab's free faces can set its gap. The melt's height is fixed by an assumed volume for each oxide, which the added thickness mostly repeats.", "note": "This is one small glass. Its step scatters from glass to glass by 0.6 to 1.2 V, depending on the layer, so only the mean of many is a prediction. A state's shares are as the DFT code divides it among the atoms, and another division would give other shares.", "zero_of_the_shifts": "The blank only adds HfO₂ to HfO₂, which should shift nothing, yet its vacuum step lies 0.26 ± 0.05 V from that of the stack with no layer, for an unknown cause. So the zero of these shifts is unsure by about that much, and those from the blank were mostly more negative than the measured ones.", "threshold_shift_of_all_cells_V": {"mean": -1.595, "standard_error": 0.097, "cells": 127, "mean_from_the_stack_with_no_layer": -1.33}, "r2SCAN": {"vacuum_step_hafnia_less_silica_eV": -0.13, "slab_gap_eV": 4.011, "highest_filled_state_shares": {"O": 0.95, "Si": 0.0, "Hf": 0.05, "Na": 0.0}, "lowest_empty_state_shares": {"O": 0.62, "Si": 0.16, "Hf": 0.05, "Na": 0.18}, "threshold_shift_V": -1.731, "largest_force_left_eV_per_angstrom": 0.113, "dopants": {"Na": {"effective_coordination_number": 3.99, "oxygen_bond_angstrom": 2.347, "share_of_its_oxygens_on_Si": 0.37, "share_of_its_oxygens_on_Hf": 0.7}}, "Si_O_Si_bridges": 46, "oxygens_on_one_Si": 4, "O_O_bonds": 0}, "structure_from_the_learned_potentials": {"cell_angstrom": [10.5, 10.5, 28.0], "elements": "O O O O Si O Si O O O O O Si O O Si Si Si O Si Si O O O Si O Si O O Si O O O Si O O O O O Si Si O O Si O O O O O Si Si O O O O O O Si Si O Si O O O Si Si O O Si O O Si O Hf Hf O O O O O O O O O O O O Hf O O Hf Hf O O O Hf Hf O O Hf O Hf Hf O Hf Hf Hf Hf O O Hf O Hf O O O O O O O O O O Hf O O O O Hf Hf Hf Hf O O O O Hf O Hf O O Hf O O Na Na O O Na Na Na Na O O Na Na", "tags": "010011110010000101000110111100010010000011101100100010111111000110101101212112222211122112221222111211121121112222121111211121222112122222212111111111111111", "positions_angstrom": [[7.958, 3.794, 7.624], [6.085, 8.638, 10.087], [5.118, 6.359, 5.324], [9.864, 5.05, 6.073], [2.897, 9.694, 9.524], [0.803, 2.791, 9.786], [3.229, 4.501, 10.993], [6.717, 10.187, 12.12], [9.252, 0.925, 7.775], [0.346, 1.408, 5.642], [4.856, 4.554, 11.425], [6.62, 9.999, 7.638], [1.799, 3.466, 8.586], [5.679, 4.941, 7.413], [5.818, 0.955, 5.465], [10.385, 7.777, 13.263], [1.825, 1.175, 6.32], [5.963, 8.758, 11.74], [1.164, 7.209, 6.531], [4.845, 2.131, 6.016], [5.746, 4.946, 5.78], [6.52, 3.662, 9.669], [6.607, 2.384, 11.862], [1.703, 10.051, 6.326], [0.968, 1.302, 10.418], [4.675, 8.728, 12.635], [7.978, 6.442, 11.768], [7.414, 4.9, 11.916], [5.318, 7.782, 7.654], [0.31, 5.913, 7.105], [3.46, 8.271, 5.979], [2.504, 3.727, 12.133], [8.858, 8.914, 8.804], [5.643, 9.071, 8.587], [2.689, 8.731, 10.82], [2.117, 8.838, 8.404], [7.311, 4.863, 5.315], [4.976, 3.59, 5.264], [1.847, 2.175, 7.608], [2.095, 8.552, 6.806], [9.521, 7.515, 9.376], [10.027, 9.312, 12.763], [7.846, 0.735, 10.015], [9.296, 1.217, 6.146], [9.259, 6.663, 12.755], [3.123, 3.879, 9.44], [4.357, 10.012, 8.905], [9.771, 6.56, 8.13], [8.405, 6.75, 10.258], [6.4, 3.652, 8.097], [5.002, 7.804, 6.054], [8.697, 2.614, 5.57], [0.404, 7.562, 10.226], [8.28, 0.032, 5.596], [10.36, 0.216, 9.951], [8.787, 1.181, 12.533], [2.687, 6.069, 10.778], [9.009, 0.036, 9.086], [7.475, 0.99, 11.574], [1.338, 7.42, 12.62], [6.719, 10.214, 6.001], [3.318, 1.574, 5.742], [5.481, 2.404, 7.526], [0.839, 1.162, 12.06], [10.177, 0.428, 12.98], [8.514, 4.124, 6.128], [2.386, 0.656, 9.978], [6.064, 8.851, 5.376], [6.308, 3.893, 11.223], [6.833, 7.452, 12.247], [1.253, 4.799, 7.837], [1.801, 7.377, 11.059], [6.191, 2.502, 20.913], [9.192, 9.543, 18.612], [7.656, 2.5, 22.305], [10.332, 9.588, 16.908], [9.785, 4.251, 18.975], [0.938, 6.003, 20.916], [0.938, 9.507, 20.912], [0.941, 2.506, 20.922], [8.914, 9.516, 20.715], [3.702, 7.756, 22.671], [6.482, 0.88, 15.46], [1.809, 4.391, 15.249], [2.037, 9.084, 15.404], [6.508, 4.248, 22.735], [3.665, 9.517, 20.716], [1.546, 0.468, 15.989], [5.116, 4.098, 15.172], [3.7, 4.254, 22.682], [5.078, 7.751, 21.206], [7.66, 5.999, 22.304], [6.545, 7.604, 15.345], [1.263, 7.755, 22.724], [8.916, 2.503, 20.723], [5.072, 0.753, 21.205], [5.716, 4.259, 17.214], [4.87, 0.587, 19.092], [10.122, 0.826, 19.12], [10.322, 0.756, 21.207], [4.525, 2.494, 17.021], [6.126, 7.561, 17.187], [3.342, 3.033, 15.416], [6.513, 7.75, 22.731], [0.921, 7.95, 16.587], [5.97, 0.993, 17.312], [7.66, 9.504, 22.301], [3.475, 6.013, 18.643], [4.666, 6.081, 16.988], [2.342, 0.008, 17.776], [2.41, 6.003, 22.301], [6.188, 9.502, 20.916], [2.409, 2.504, 22.31], [8.948, 4.254, 22.678], [10.369, 7.587, 14.831], [1.256, 0.753, 22.734], [0.018, 0.772, 14.5], [5.181, 9.439, 17.097], [2.942, 1.241, 14.678], [7.332, 5.599, 17.43], [8.947, 0.752, 22.68], [10.223, 7.753, 19.065], [4.882, 4.474, 19.03], [8.985, 6.15, 18.534], [6.505, 0.753, 22.73], [2.446, 7.681, 17.944], [3.698, 0.756, 22.678], [1.26, 4.257, 22.736], [10.325, 7.756, 21.203], [8.874, 2.361, 18.502], [3.749, 9.445, 18.578], [10.324, 4.252, 21.21], [7.868, 8.006, 18.162], [8.915, 6.005, 20.719], [8.952, 7.757, 22.672], [3.668, 6.0, 20.719], [2.409, 9.507, 22.3], [3.665, 2.508, 20.724], [5.072, 4.249, 21.21], [9.714, 2.776, 16.786], [6.189, 5.998, 20.919], [0.743, 4.123, 16.938], [4.858, 7.687, 19.103], [7.003, 2.803, 17.865], [0.836, 3.364, 13.339], [8.612, 0.24, 15.644], [7.864, 0.426, 17.964], [2.095, 4.663, 18.271], [6.58, 2.626, 14.204], [2.932, 2.248, 18.707], [8.464, 6.441, 15.242], [5.04, 6.387, 14.023], [10.289, 6.059, 16.958], [1.848, 2.375, 16.747], [5.467, 9.553, 14.668], [2.82, 9.856, 13.076]]}, "structure_after_r2SCAN": {"cell_angstrom": [10.5, 10.5, 28.0], "elements": "O O O O Si O Si O O O O O Si O O Si Si Si O Si Si O O O Si O Si O O Si O O O Si O O O O O Si Si O O Si O O O O O Si Si O O O O O O Si Si O Si O O O Si Si O O Si O O Si O Hf Hf O O O O O O O O O O O O Hf O O Hf Hf O O O Hf Hf O O Hf O Hf Hf O Hf Hf Hf Hf O O Hf O Hf O O O O O O O O O O Hf O O O O Hf Hf Hf Hf O O O O Hf O Hf O O Hf O O Na Na O O Na Na Na Na O O Na Na", "tags": "010011110010000101000110111100010010000011101100100010111111000110101101212112222211122112221222111211121121112222121111211121222112122222212111111111111111", "positions_angstrom": [[7.958, 3.794, 7.624], [6.076, 8.631, 10.081], [5.118, 6.359, 5.324], [9.864, 5.05, 6.073], [2.892, 9.705, 9.525], [0.779, 2.806, 9.758], [3.221, 4.539, 11.011], [6.616, 10.236, 12.098], [9.252, 0.925, 7.775], [0.346, 1.408, 5.642], [4.858, 4.631, 11.352], [6.62, 9.999, 7.638], [1.799, 3.466, 8.586], [5.679, 4.941, 7.413], [5.818, 0.955, 5.465], [10.349, 7.882, 13.249], [1.825, 1.175, 6.32], [5.93, 8.762, 11.738], [1.164, 7.209, 6.531], [4.845, 2.131, 6.016], [5.746, 4.946, 5.78], [6.549, 3.677, 9.656], [6.538, 2.419, 11.817], [1.703, 10.051, 6.326], [0.948, 1.312, 10.387], [4.638, 8.696, 12.624], [7.979, 6.475, 11.764], [7.408, 4.931, 11.902], [5.318, 7.782, 7.654], [0.31, 5.913, 7.105], [3.46, 8.271, 5.979], [2.56, 3.769, 12.197], [8.858, 8.914, 8.804], [5.643, 9.071, 8.587], [2.681, 8.751, 10.816], [2.117, 8.838, 8.404], [7.311, 4.863, 5.315], [4.976, 3.59, 5.264], [1.847, 2.175, 7.608], [2.095, 8.552, 6.806], [9.508, 7.513, 9.379], [10.007, 9.4, 12.683], [7.797, 0.726, 9.986], [9.296, 1.217, 6.146], [9.272, 6.724, 12.72], [3.104, 3.887, 9.46], [4.357, 10.012, 8.905], [9.771, 6.56, 8.13], [8.385, 6.739, 10.236], [6.4, 3.652, 8.097], [5.002, 7.804, 6.054], [8.697, 2.614, 5.57], [0.382, 7.586, 10.233], [8.28, 0.032, 5.596], [10.344, 0.224, 9.928], [8.728, 1.228, 12.45], [2.63, 6.087, 10.778], [8.984, 0.037, 9.088], [7.402, 1.022, 11.543], [1.32, 7.51, 12.638], [6.719, 10.214, 6.001], [3.318, 1.574, 5.742], [5.481, 2.404, 7.526], [0.794, 1.236, 12.01], [10.121, 0.51, 12.923], [8.514, 4.124, 6.128], [2.366, 0.673, 9.935], [6.064, 8.851, 5.376], [6.295, 3.941, 11.195], [6.866, 7.514, 12.242], [1.253, 4.799, 7.837], [1.776, 7.415, 11.077], [5.999, 2.84, 20.804], [8.986, 9.893, 18.501], [7.463, 2.838, 22.197], [10.153, 9.931, 16.82], [9.601, 4.566, 18.871], [0.746, 6.34, 20.808], [0.746, 9.845, 20.804], [0.748, 2.843, 20.814], [8.721, 9.853, 20.607], [3.51, 8.094, 22.563], [6.366, 1.26, 15.343], [1.564, 4.646, 15.086], [1.888, 9.314, 15.411], [6.316, 4.586, 22.626], [3.473, 9.854, 20.608], [1.433, 0.718, 15.926], [4.895, 4.436, 15.054], [3.508, 4.592, 22.574], [4.886, 8.088, 21.098], [7.468, 6.337, 22.196], [6.433, 7.913, 15.276], [1.071, 8.093, 22.616], [8.724, 2.841, 20.615], [4.88, 1.09, 21.096], [5.517, 4.576, 17.105], [4.704, 0.926, 18.98], [9.916, 1.166, 19.016], [10.13, 1.093, 21.099], [4.332, 2.816, 16.885], [5.96, 7.885, 17.104], [3.14, 3.326, 15.264], [6.321, 8.088, 22.622], [0.704, 8.241, 16.63], [5.782, 1.32, 17.186], [7.468, 9.842, 22.193], [3.301, 6.342, 18.536], [4.484, 6.422, 16.866], [2.174, 0.33, 17.731], [2.218, 6.34, 22.193], [5.995, 9.84, 20.808], [2.217, 2.842, 22.202], [8.756, 4.592, 22.57], [10.268, 7.797, 14.811], [1.064, 1.09, 22.626], [-0.069, 0.975, 14.409], [5.021, 9.77, 16.978], [2.811, 1.486, 14.609], [7.147, 5.915, 17.336], [8.755, 1.09, 22.572], [10.057, 8.093, 18.913], [4.7, 4.805, 18.918], [8.791, 6.471, 18.444], [6.313, 1.09, 22.622], [2.271, 8.018, 17.915], [3.506, 1.093, 22.57], [1.067, 4.594, 22.628], [10.133, 8.093, 21.095], [8.664, 2.701, 18.427], [3.604, 9.774, 18.486], [10.132, 4.59, 21.102], [7.681, 8.318, 18.106], [8.723, 6.343, 20.611], [8.76, 8.094, 22.564], [3.475, 6.338, 20.61], [2.217, 9.845, 22.192], [3.473, 2.845, 20.616], [4.88, 4.587, 21.102], [9.492, 3.059, 16.672], [5.997, 6.336, 20.811], [0.548, 4.405, 16.798], [4.698, 8.013, 18.994], [6.801, 3.134, 17.765], [0.742, 3.358, 13.233], [8.587, 1.059, 15.66], [7.662, 0.765, 17.868], [1.933, 5.006, 18.082], [6.3, 2.99, 14.077], [2.768, 2.576, 18.586], [8.311, 6.722, 15.207], [4.787, 6.7, 14.17], [10.098, 6.349, 16.889], [1.66, 2.673, 16.623], [5.627, 9.865, 14.494], [2.769, 9.731, 13.271]]}, "run_times": ["melt and quench of 2 cells with the learned potential PET-MAD, 64 runs (156 atoms): 2,113 to 5,849 s each on 4 vCPUs (AMD EPYC, Intel Xeon).", "r²SCAN relaxation, 127 runs (156 atoms): 108 to 734 s each on 16 vCPUs (AMD EPYC, Intel Xeon).", "HSE06 single point, 4 runs (156 atoms): 373 to 751 s each on 16 vCPUs (AMD EPYC, Intel Xeon)."]}